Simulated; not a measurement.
{"formula": "AgVP2S6", "space_group": "P2/c", "property": "electronic permittivity and Born charges", "method": {"name": "HSE06 perturbation theory, with the ions held, on the structure from r²SCAN+rVV10, in its magnetic order", "program": "dft", "known_error": "In our tests of HSE06 on 15 magnetic insulators, beside four in which it gave no value or didn't finish, the electronic permittivity was typically 6% from the measured one, and no crystal's mean error was much over 10%, except in two compounds of Eu, whose values were 20 and 51% too high, but no tested crystal was made of layers or chains."}, "notes": ["The structure's stability wasn't tested in HSE06.", "The remaining notes are on the crystal's structure and ground state.", "Without a U, the gap in r²SCAN+rVV10 of a compound with moments on an open d shell can be several times too narrow.", "r²SCAN+rVV10 can choose the wrong magnetic order, or give one to a crystal that really has none."], "caution": "Some of these results are doubtful; see the notes after them.", "values": {"electronic_permittivity": null, "refractive_index": null, "principal_refractive_indices": null, "birefringence": null, "reflectance_below_the_gap": null, "electronic_polarisability_Å3_per_formula_unit": null, "electronic_permittivity_tensor": null, "born_charges_e": null}, "structure": {"cell": {"a": 6.768, "b": 10.647, "c": 5.929, "beta": 106.64}, "sites": [["Ag", "2e", 0, 0.0642, 0.25], ["V", "2e", 0, 0.4183, 0.25], ["P", "4g", 0.1705, 0.2529, 0.8004], ["S", "4g", 0.2284, 0.421, 0.9911], ["S", "4g", 0.2402, 0.2694, 0.4883], ["S", "4g", 0.2826, 0.1023, 0.9852]], "relaxed_in": "r²SCAN+rVV10", "starting_structure": "a measured one from the Crystallography Open Database"}, "ground_state": {"method": "r²SCAN+rVV10", "program": "dft", "energy_above_hull_meV_per_atom": 0, "magnetic_order": "antiferromagnetic"}, "notes_on_the_results": {"notes": ["The numbers that follow are only as calculated, and are too unsure to count as results. The response to a field didn't converge with the k-points of our usual mesh, and a run on a finer one gave no result.", "Electronic permittivity ε∞, with the ions held: 7.21 along b, and from 4.36 to 7.06 in the plane of a and c, with a mean of 6.21. Well below the gap and above the vibrations, the mean gives a refractive index of 2.492, and the birefringence is 0.596. Light that passes straight through the layers has indices of 2.653 and 2.685, which differ by 0.032.", "Born charges in e, as means over directions: Ag +1.34 (principal values +0.74, +1.43 and +1.87), V +2.37 (principal values +1.17, +2.90 and +3.04), P +2.32 (principal values +0.57, +2.76 and +3.62), S1 −1.26 (principal values −1.83, −1.52 and −0.44), S2 −1.53 (principal values −2.90, −1.08 and −0.62), S3 −1.38 (principal values −2.61, −0.98 and −0.56).", "Where the gap without exact exchange is narrow or closed, as it is here, HSE06's electronic permittivity can be far off.", "The remaining notes are on the crystal's structure and ground state.", "Against the structure on which the magnetic orders were first compared, the lowest one's relaxation strains the crystal by up to 1.6% and shifts atoms by up to 0.13 Å."]}, "run_times": {"this_property": ["HSE06 single point (20 atoms, 24 k-points, spin-polarised): 2.1 min on 16 vCPUs (AMD EPYC).", "HSE06 DFPT permittivity and Born charges with their ground state (20 atoms, 24 k-points, spin-polarised): 54 min on 32 vCPUs (AMD EPYC).", "PBEsol+U single point, 4 runs (20 atoms, spin-polarised): from 17 s (12 k-points, light settings) to 31 s (24 k-points) on 4 vCPUs (AMD EPYC), summing to 94 s.", "PBEsol+U single point (20 atoms, 100 k-points, spin-polarised): 23 s on 16 vCPUs (AMD EPYC).", "PBEsol+U search for the lowest filling of the orbitals, 2 runs (20 atoms, 8 k-points, spin-polarised, light settings): 15 to 40 s each on 4 vCPUs (AMD EPYC).", "PBEsol+U single point with band energies, 3 runs (20 atoms, 100 k-points, spin-polarised): from 32 s (bands at 26 k-points) to 53 s (bands at 114 k-points) on 16 vCPUs (AMD EPYC), summing to 1.9 min.", "HSE06 DFPT permittivity and Born charges with their ground state, unfinished (20 atoms, 90 k-points, spin-polarised): 12 h on 32 vCPUs (AMD EPYC).", "Together these used 419 vCPU-hours."]}}